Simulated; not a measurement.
{"formula": "Ca2Sc3Sn4", "space_group": "P2_1/c", "property": "magnetic ground state among collinear orders", "method": {"name": "r²SCAN", "program": "dft", "known_error": "On metals with no moment on V to Ni or in an f shell in our tests, it told rightly whether a magnet has a net moment or is an antiferromagnet in 4 of 7, gave moments to 7 of 18 that have no magnetic order, and made weak magnets' moments several times too large. Its competing phases and elements may have used any of our builds. Put on one zero, their energies agreed within 0.13 meV per atom in nine of ten, but about one magnetic run in fifty ended in another state."}, "notes": ["The moments are spins alone, and a site's is that within a sphere whose radius is about 0.4 of its atom's shortest bond.", "A label such as Sc1 counts that element's sites, in the structure's order.", "The values with spin–orbit coupling rest on a further run, with no atom moved and the spins started along c. All the others leave it out.", "The polarisation is averaged over about 0.1 eV."], "caution": "Some of these results are doubtful; see the notes after them.", "structure": {"cell": {"a": 7.96, "b": 8.088, "c": 7.656, "beta": 107.77}, "sites": [["Ca", "4e", 0.3119, 0.1786, 0.44], ["Sc", "2a", 0, 0, 0], ["Sc", "4e", 0.2515, 0.6658, 0.2488], ["Sn", "4e", 0.0017, 0.1312, 0.6364], ["Sn", "4e", 0.4124, 0.5393, 0.64]], "relaxed_in": "r²SCAN", "starting_structure": "a calculated one from the Alexandria database"}, "values": {"magnetic_order": "ferromagnetic", "kind_of_order_is_decided_in_this_method": false, "net_moment_μB_per_formula_unit": 0.93, "magnetisation_T": 0.046, "site_moments_μB": {"Sc1": 0.25, "Sc2": 0.13}, "spin_polarisation_at_fermi_level_percent": 34, "with_spin_orbit": {"sizes_of_spin_moments_μB": {"Sc": {"from": 0.13, "to": 0.25}}, "net_spin_moment_μB_per_formula_unit": 0.93}, "without_it_on_the_same_k_points": {"sizes_of_spin_moments_μB": {"Sc": {"from": 0.13, "to": 0.25}}, "net_spin_moment_μB_per_formula_unit": 0.93}, "list_of_orders": [{"order": "parallel spins", "energy_meV_per_magnetic_atom": 0}, {"order": "spins opposed in none of the Sc1–Sc1 pairs at 5.57 Å and all at 7.96 Å", "energy_meV_per_magnetic_atom": 0.7}, {"order": "spins opposed in 1/4 of the Sc1–Sc1 pairs at 5.57 Å and all at 7.96 Å", "energy_meV_per_magnetic_atom": 4.5}, {"order": "spins opposed in half of the Sc1–Sc1 pairs at 5.57 Å and none at 7.96 Å", "energy_meV_per_magnetic_atom": 7.2}, {"order": "spins opposed in all of the Sc1–Sc1 pairs at 5.57 Å and all at 7.96 Å", "energy_meV_per_magnetic_atom": 9.0}]}, "ground_state": {"method": "r²SCAN", "program": "dft", "energy_above_hull_meV_per_atom": 0}, "notes_on_the_results": {"notes": ["By their coarse meshes of k-points, the list's energies can be several meV off.", "The magnetic order is undecided, since the lowest states are too close to rank with confidence. One of them has opposed spins and no net moment, and the values are for another. DFT often gives a metal weak moments that the real one lacks, so this one's may not be real.", "This is the lowest state found from eight collinear starts. The list's distances and energies, per Sc, are from rougher runs with fewer k-points, on the structure relaxed from parallel spins. With the full k-points, and relaxed only where that promised a gain, the best other state lies 0.8 meV per Sc higher. The list leaves out further states, from +7.4 up.", "The minority spin has a gap of 0.15 eV, with the Fermi level within 0.05 eV of its upper edge."]}}